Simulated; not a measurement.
{"material": "amorphous Sb₅₄Ge₁₃Te₃₃", "nominal_atomic_percent": {"Ge": 13.0, "Sb": 54.0, "Te": 33.0}, "how_its_cells_were_made": "A learned potential (a NEP) cooled 6 melts of about 100 atoms (starting temperature 1200 K) at 0.7 to 2.1 K/ps, under 0.3 GPa, and another, PET-MAD, annealed them. VASP, in r²SCAN+rVV10 without spin, then relaxed each glass's atoms and volume at 0 K. The melts were cooled under a load, which was chosen to bring six trial glasses near their measured densities. So fast a quench leaves more disorder than a real glass has, and the composition may really crystallise or unmix.", "cell": "Number 4 of 6. One cell's values scatter about the glass's.", "atoms_in_the_cell": {"Ge": 13, "Sb": 54, "Te": 33}, "structure": {"method": "A learned potential's quench, last relaxed in r²SCAN+rVV10 by our DFT code.", "cubic_cell_side_angstrom": 14.854, "positions_angstrom": {"Ge": [[13.43, 5.69, 11.66], [10.21, 3.91, 11.29], [5.49, 4.07, 6.98], [0.4, 8.99, 13.23], [6.96, 8.84, 14.01], [10.13, 0.35, 10.48], [2.58, 7.32, 3.63], [5.89, 10.56, 10.65], [14.72, 13.04, 2.54], [2.61, 12.46, 11.32], [4.63, 12.11, 3.45], [3.38, 14.48, 12.63], [0.44, 2.46, 12.24]], "Sb": [[2.36, 6.25, 7.47], [3.26, 12.63, 1.22], [4.48, 1.55, 11.11], [7.68, 5.54, 5.78], [9.43, 14.71, 6.38], [1.81, 0.08, 2.29], [5.74, 8.13, 5.31], [2.88, 10.27, 13.14], [13.48, 9.45, 0.82], [8.96, 14.03, 0.81], [8.43, 11.45, 4.6], [4.56, 5.46, 3.28], [0.03, 5.5, 0.48], [5.24, 14.03, 14.54], [3.35, 0.5, 8.66], [10.92, 1.68, 12.65], [10.4, 1.12, 2.47], [13.65, 9.23, 5.66], [10.24, 3.47, 0.81], [13.42, 3.81, 13.58], [9.66, 5.86, 13.12], [14.15, 5.23, 6.43], [6.07, 11.34, 13.29], [11.68, 4.7, 2.98], [7.74, 4.77, 1.63], [7.62, 14.47, 11.16], [6.86, 9.31, 7.67], [1.27, 10.32, 9.51], [5.08, 1.55, 4.41], [11.22, 10.29, 13.92], [3.94, 5.82, 13.8], [7.72, 2.46, 3.38], [8.25, 1.12, 13.65], [0.29, 12.34, 7.73], [11.04, 7.11, 8.76], [8.24, 3.27, 9.59], [12.48, 11.17, 7.55], [2.59, 3.77, 11.27], [3.04, 8.63, 5.97], [14.32, 3.44, 2.6], [8.35, 6.01, 8.64], [10.44, 1.82, 8.28], [8.73, 12.15, 12.52], [2.92, 12.15, 5.57], [3.09, 4.07, 1.19], [0.69, 14.08, 10.0], [13.65, 13.31, 12.09], [12.03, 12.98, 3.06], [5.26, 7.49, 0.89], [6.49, 12.0, 6.66], [6.33, 10.03, 3.19], [12.22, 4.57, 9.53], [13.98, 1.76, 9.96], [7.39, 7.09, 11.86]], "Te": [[1.18, 0.49, 13.81], [13.16, 1.12, 1.25], [11.45, 12.96, 10.32], [9.33, 9.32, 6.26], [4.62, 5.53, 9.08], [12.28, 6.62, 0.87], [3.16, 4.09, 5.51], [13.9, 10.5, 11.31], [11.6, 7.6, 12.03], [8.63, 9.99, 10.64], [11.51, 13.03, 0.07], [9.15, 9.21, 0.68], [13.53, 2.7, 5.73], [2.81, 8.83, 1.42], [11.76, 6.83, 5.92], [8.79, 6.81, 3.26], [4.92, 1.94, 1.22], [11.8, 10.18, 3.28], [5.93, 1.39, 7.29], [4.32, 12.63, 9.24], [6.43, 14.02, 3.63], [0.88, 10.99, 3.97], [6.28, 4.58, 12.86], [1.27, 3.16, 8.79], [0.0, 11.94, 0.13], [4.15, 8.55, 11.28], [2.18, 14.84, 5.13], [8.64, 12.82, 8.29], [14.56, 8.25, 8.33], [12.17, 13.68, 6.14], [0.88, 6.94, 11.53], [9.43, 3.34, 5.4], [0.1, 6.41, 3.77]]}}, "density": {"method": "The volume that VASP's r²SCAN+rVV10 gave after the learned potential's quench.", "known_error": "It was about 4% under the measured density in 32 chalcogenide glasses and films.", "g_per_cm3": 5.94}, "thermal_conductivity": {"method": "Calculated by the harmonic theory of Allen and Feldman, in r²SCAN+rVV10 without spin, by our plane-wave PAW DFT code. That relaxed the cell's atoms again at its volume, to 0.003 eV/Å, and found its force constants by perturbation theory, at 300 eV and Γ. They were interpolated to 4×4×4 wavevectors. The long-ranged forces of the Born charges are left out in this cell, where the filled and empty levels at that k-point, which may be a defect's, lie within 0.5 eV, and the levels there are smeared by 0.05 eV. A mode's diffusivity sums its couplings to the others by the heat flux, and we gave that sum's delta function a Gaussian's standard deviation of 0.29 meV, which is four spacings of the lower half of the modes. The modes have Bose–Einstein statistics, and the structure is frozen at every temperature. Anharmonicity, the long free paths of sound waves, any electrons' heat and a film's interfaces are left out.", "known_error": "It usually reads low, and it failed its check on changes. For about 35 chalcogenide glasses and films at room temperature, it gave a median of about 0.75 of the measured value, and 0.6 to 1.15 for eight in ten. Most bulk selenides read about 0.7, as did Ge₂Sb₂Te₅, the best-measured film, while one laboratory's films and two Te-rich glasses mostly read high. It followed the changes among bulk Ge–Ga–Se glasses, but among like tellurides it did worse than assuming none. Other temperatures are unchecked, and many such glasses soften or crystallise below 600 K.", "at_300_k_w_per_m_k": 0.147, "along_x_y_and_z_at_300_k_w_per_m_k": [0.138, 0.16, 0.143], "by_temperature_w_per_m_k": {"100 K": 0.139, "150 K": 0.144, "200 K": 0.145, "250 K": 0.146, "300 K": 0.147, "400 K": 0.147, "500 K": 0.148, "600 K": 0.148}}, "notes_on_the_results": {"remarks": ["4 of the 6 melts showed Bragg peaks at first, and ended amorphous only when cooled again, faster."]}, "run_times": ["r²SCAN+rVV10 relaxation, perturbation theory and Allen–Feldman sums in our DFT code (100 atoms): 3,241 s on 16 vCPUs (AMD EPYC)."]}